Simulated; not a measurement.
{"guest": "F", "face": "RhAl(110)", "about": "F in place of Rh, from the face inwards. That bears on whether it gathers at the face of a growing film of RhAl, or is buried in it. The face was cut from the crystal with a = 2.99 Å, with Al and Rh outermost.", "method": "Plane-wave PAW DFT in VASP 6.6.1, with its usual datasets at 450 eV. rev-vdW-DF2 made the structures, from the proposals of the learned potential PET-MAD. RPBE, BEEF-vdW and r²SCAN+rVV10 are single points on those, with all lengths scaled to each one's own lattice. The face is an ideal one, in a small cell with no other defect, and energies are electronic unless they say otherwise. The slab is Al36Rh36, 10.7 Å thick with its lowest 24 atoms held, in a cell of 0.76 nm² by 24.1 Å. Its k-mesh is 3×3 for structures and 4×4 shifted for energies, which are extrapolated from a Gaussian smearing of 0.2 eV, and have a dipole correction. The slab's runs have no spin, and each state was tested for a magnet from one start in rev-vdW-DF2. Against rev-vdW-DF2's, lengths are +1.1% in RPBE, +0.7% in BEEF-vdW, -0.5% in r²SCAN+rVV10. The guest is counted from HF less ½ H2, in the gas, and the atom that it replaces from solid Rh, which needn't be in equilibrium with this compound.", "search": "One Rh atom was replaced in each of 3 of its planes. At each site, PET-MAD relaxed 32 starts up to 1.5 Å off the site, and DFT the lowest one or two that stayed within 2.4 Å of it and left the other atoms on theirs. Any structure in which whole planes of the film had slid was set aside, even if lower, since these values are for the unfaulted film. The guest may be lower between the atoms, on top of the face, or where a neighbour has filled the site, none of which is sought here, and nor is any barrier.", "known_errors": ["Our check against measurements, mostly quoted ones, had only lone atoms in pure metals, with no halogen and only two on a lattice site. It added the interstitials' zero-point energies. For the deepest H's energy against the enthalpy of solution in the bulk, in 14 cases (H), rev-vdW-DF2 was off by a mean 0.11 eV (24% of their mean size), and by 21% in the changes between them, which met our mark. The first figure is 42% in RPBE, 52% in BEEF-vdW and 23% in r²SCAN+rVV10. For the face's state against the deepest, beside the enthalpy of segregation, in 15 cases (C, S, Si and H), rev-vdW-DF2 was off by a mean 0.29 eV (23% of their mean size), and by 56% in the changes between them, which missed our mark. The first figure is 25% in RPBE, 25% in BEEF-vdW and 30% in r²SCAN+rVV10. Those on a lattice site were off by 0.70 eV (50%) and 0.75 eV (79%), against measurements that we had marked beforehand as weak.", "In random samples, the differences between a case's states and tops moved by a mean 0.01 eV (1% of their mean size) and at most 0.10 eV, in 174 cases, with two more k-points each way in rev-vdW-DF2. Lone atoms' formation energies then moved by a mean 0.01 eV (1% of their mean size) and at most 0.14 eV, in 171 cases. The Bader charges' grid wasn't tested.", "Our DFT code, a second code with its own datasets, differed on the energies between states and tops by a mean 0.02 eV (1% of their mean size) and at most 0.14 eV, in 122 cases, and in r²SCAN+rVV10 by a mean 0.02 eV (1% of their mean size) and at most 0.15 eV, in 122 cases. It didn't repeat the formation energies.", "On lattice sites, a larger slab moved those differences in rev-vdW-DF2 by a mean 0.11 eV (13% of their mean size) and at most 0.53 eV, in 18 cases, and the formation energies by a mean 0.09 eV (5% of their mean size) and at most 0.59 eV, in 20 cases.", "Between the atoms, a larger slab moved those differences in rev-vdW-DF2 by a mean 0.08 eV (4% of their mean size) and at most 0.37 eV, in 9 cases, and the formation energies by a mean 0.05 eV (4% of their mean size) and at most 0.20 eV, in 9 cases.", "With three times the starts, on the same potential, 1 of 119 states and 1 of 15 tops were new or over 0.05 eV lower."], "sites": [{"site_under_the_outermost_atoms_Å": 0.2, "the_guest_lies": "beside or over the vacancy, rather than in it", "formation_energy_eV": {"rev-vdW-DF2": 0.36, "RPBE": 0.75, "BEEF-vdW": 0.51, "r²SCAN+rVV10": 0.47, "range": "0.39 eV, 75% of their mean size", "signs": "agree"}, "energy_over_that_at_4.3_Å_eV": {"rev-vdW-DF2": -2.67, "RPBE": -2.69, "BEEF-vdW": -2.72, "r²SCAN+rVV10": -2.89, "range": "0.22 eV, 8% of their mean size", "signs": "agree"}, "in_rev-vdW-DF2": {"move_off_the_site_Å": 1.96, "height_over_the_clean_face's_outermost_atoms_Å": 1.08, "nearest_neighbours_Å": {"Al": [1.9, 1.91]}, "bader_charge_e": -0.95, "largest_move_of_a_film_atom_Å": 0.11, "it_and_its_neighbours_Å": "F 0.00 0.00 1.08; Al -0.04 -1.57 0.01; Al -1.05 1.17 0.01"}}, {"site_under_the_outermost_atoms_Å": 2.3, "the_guest_lies": "beside or over the vacancy, rather than in it", "formation_energy_eV": {"rev-vdW-DF2": 2.45, "RPBE": 2.89, "BEEF-vdW": 2.66, "r²SCAN+rVV10": 2.73, "range": "0.44 eV, 16% of their mean size", "signs": "agree"}, "energy_over_that_at_4.3_Å_eV": {"rev-vdW-DF2": -0.57, "RPBE": -0.55, "BEEF-vdW": -0.57, "r²SCAN+rVV10": -0.62, "range": "0.07 eV, 12% of their mean size", "signs": "agree"}, "in_rev-vdW-DF2": {"move_off_the_site_Å": 0.82, "height_over_the_clean_face's_outermost_atoms_Å": -1.86, "nearest_neighbours_Å": {"Al": [1.99, 2.05]}, "bader_charge_e": -0.97, "largest_move_of_a_film_atom_Å": 0.19, "it_and_its_neighbours_Å": "F 0.00 0.00 -1.86; Al -1.97 0.07 -2.16; Al -0.03 0.72 0.06"}}, {"site_under_the_outermost_atoms_Å": 4.3, "the_guest_lies": "in the site", "formation_energy_eV": {"rev-vdW-DF2": 3.03, "RPBE": 3.44, "BEEF-vdW": 3.23, "r²SCAN+rVV10": 3.36, "range": "0.41 eV, 13% of their mean size", "signs": "agree"}, "in_rev-vdW-DF2": {"move_off_the_site_Å": 0.79, "height_over_the_clean_face's_outermost_atoms_Å": -3.96, "nearest_neighbours_Å": {"Al": [1.97, 1.99]}, "bader_charge_e": -0.99, "largest_move_of_a_film_atom_Å": 0.17, "it_and_its_neighbours_Å": "F 0.00 0.00 -3.96; Al -0.57 0.66 -2.19; Al 1.41 1.36 -4.31"}}], "doubts": ["Some of these results are doubtful; see the notes after them."], "notes_on_the_results": {"doubts": ["The state at 2.3 Å isn't the lowest that was found. A structure with the guest over 2.4 Å from the site lies 1.37 eV lower, in rev-vdW-DF2 on the structures' mesh, and such structures weren't sought for themselves."]}, "run_times": ["rev-vdW-DF2 single points on a crystal at several volumes in VASP, 2 runs (1 to 2 atoms): 361 to 419 s each on 16 vCPUs (AMD EPYC).", "RPBE single points on a crystal at several volumes in VASP, 2 runs (1 to 2 atoms): 27 to 28 s each on 16 vCPUs (AMD EPYC, Intel Xeon).", "BEEF-vdW single points on a crystal at several volumes in VASP, 2 runs (1 to 2 atoms): 242 to 402 s each on 16 vCPUs (AMD EPYC, Intel Xeon).", "r²SCAN+rVV10 single points on a crystal at several volumes in VASP, 2 runs (1 to 2 atoms): 82 to 111 s each on 16 vCPUs (AMD EPYC).", "a search with the learned potential PET-MAD, 4 runs (72 atoms): 47 to 80 s each on 16 vCPUs (AMD EPYC).", "rev-vdW-DF2 relaxation of a slab in VASP, with the learned potential PET-MAD choosing the steps, 9 runs (72 atoms): 781 to 4,420 s each on 16 vCPUs (AMD EPYC, Intel Xeon).", "rev-vdW-DF2 single point on a slab in VASP, with Bader's charges by critic2, 7 runs (72 atoms): 408 to 975 s each on 16 vCPUs (AMD EPYC, Intel Xeon).", "RPBE, BEEF-vdW and r²SCAN+rVV10 single points on a slab in VASP, 4 runs (72 atoms): 3,312 to 5,024 s each on 16 vCPUs (AMD EPYC, Intel Xeon).", "rev-vdW-DF2 test for spin in VASP, 4 runs (72 atoms): 3,084 to 9,857 s each on 16 vCPUs (AMD EPYC, Intel Xeon).", "rev-vdW-DF2 relaxation of a molecule, and its single points in four functionals, in VASP, 2 runs (2 atoms): 132 to 278 s each on 16 vCPUs (AMD EPYC, Intel Xeon)."]}